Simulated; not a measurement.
{"formula": "Ba3LaS4", "space_group": "Cmmm", "property": "orbital make-up of the electronic states", "method": {"name": "r²SCAN+rVV10, with Löwdin's projections of the states", "program": "our DFT code", "known_error": "In our tests on 61 crystals, our DFT code and VASP agreed within 0.05 eV on a centre and 1 point on a share nine times in ten, but another choice of orbitals often changes a share by 10 to 60% of itself, and typically moves a centre by 0.1 eV, or by 0.3 for an early metal's d and 0.7 for a metal's p."}, "notes": ["Our DFT code projects the states on free atoms' orbitals, made orthogonal by Löwdin's method, and our own script averages over energy, so counts and shares are approximate.", "A shell's centre is the mean energy of the middle 80% of its filled states, over all its element's atoms, and its marks are the means around their 10% and 90% points. Its count includes its share of the bonds, so a formally empty shell has one too.", "Energies are from the Fermi level, and states are counted down to −12 eV, or −17 for Ba 5p, La 5d and S 3p. A shell may have gaps between its marks, so its centre is a mean and needn't be a level. Weight in a distant band can pull a mark far out, and the centre too.", "Densities of states are of both spins, and are converged to about 5%, except beside narrow peaks and in dips. Those at the Fermi level are averaged over about 0.1 eV, so beside a steep edge they take in its tail.", "The rest of the states lies in shells that aren't named, such as most elements' outer s, or in no orbital, as between the atoms. Most metals' empty p shells aren't projected on, so their neighbours' counts and shares take in part of that weight.", "The empty d shell of Ba is projected on for the shares, and not for the counts.", "The d shells of Ba and La are wide enough to take in part of the neighbours' states, so their weight in the filled states and at the Fermi level can be too high.", "The f shell of La is empty in the free atom, so its count is mixed in from other states, and its weight in the filled states and at the Fermi level depends much on the projection.", "These states are calculated without spin–orbit coupling, which would split Ba 5p."], "structure": {"cell": {"a": 8.86, "b": 12.466, "c": 4.385}, "sites": [["Ba", "2a", 0, 0, 0], ["Ba", "4f", 0.25, 0.25, 0.5], ["La", "2b", 0.5, 0, 0], ["S", "4h", 0.2686, 0, 0.5], ["S", "4i", 0, 0.2619, 0]], "relaxed_in": "r²SCAN+rVV10", "starting_structure": "a calculated one from the Alexandria database"}, "values": {"filled_shells": {"Ba 5p": {"electrons_per_atom": 6.0, "centre_eV": -14.16, "lower_mark_eV": -15.0, "upper_mark_eV": -12.8}, "La 5d": {"electrons_per_atom": 2.0, "centre_eV": null, "lower_mark_eV": null, "upper_mark_eV": -0.3}, "La 4f": {"electrons_per_atom": 0.2, "centre_eV": -3.35, "lower_mark_eV": -4.2, "upper_mark_eV": -0.7}, "S 3p": {"electrons_per_atom": 5.2, "centre_eV": -3.88, "lower_mark_eV": -4.7, "upper_mark_eV": -3.3}}, "states_at_the_fermi_level_per_eV_per_atom": 0.26, "mean_states_per_eV_per_atom_in_ranges_from_the_fermi_level": {"−1.5 to 0 eV": 0.083, "−0.3 to 0 eV": 0.24, "0 to 0.3 eV": 0.35, "0 to 1.5 eV": 1.35}, "shares_at_the_fermi_level_percent": {"Ba 5d": 55, "La 5d": 31, "S 3p": 5, "La 4f": 5, "the rest": 4}, "states_at_the_fermi_level_per_eV_per_atom_of_its_element": {"Ba 5d": 0.38, "La 5d": 0.66, "La 4f": 0.094, "S 3p": 0.027}}, "ground_state": {"method": "r²SCAN+rVV10", "program": "our DFT code", "energy_above_hull_meV_per_atom": 33, "magnetic_order": "none"}, "notes_on_the_results": {"notes": ["Part of La 5d lies far down, among the s bands, which pull its lower mark down to −12.1 eV, and can pull its centre too, which comes out at −4.18 eV, so neither is given as a value.", "Within 1.5 eV of the Fermi level the density of states, per eV and atom and averaged over about 0.1 eV, is highest (4.68) at +1.35 eV. Unaveraged, it is under 0.002, as in a gap or a very light band, from about −2.88 to −0.78 eV."]}, "run_times": {"this_property": ["Our DFT code, r²SCAN+rVV10 single point with density of states, 2 runs (8 atoms, 200 k-points, 1,215-point k-mesh for the density of states): 12 to 33 s each on 16 vCPUs.", "Of these, the runs added for the analysis of the shells (methods run: r²SCAN+rVV10) used 8.8 vCPU-minutes.", "Of these, the runs added for the analysis of the Fermi level (methods run: r²SCAN+rVV10) used 3.2 vCPU-minutes.", "A calculation may also rest on runs that weren't added for it."]}}